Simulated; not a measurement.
{"formula": "BaDy2CoO5", "space_group": "Pnma", "property": "refractive index and optical absorption", "method": {"name": "r²SCAN+U by independent particles, moved to HSE06's gap, without excitons, local fields, phonons or spin–orbit coupling", "program": "our DFT code", "known_error": "We have no test on magnets or with 4f electrons held in the core, and in our tests on 54 other crystals with direct gaps over 1.2 eV, it missed the refractive index measured below the gap by 3% on average."}, "notes": ["In a magnet one shift for all transitions is crude, and those within an ion's own shell, which colour many such crystals, are missing. The 4f electrons of Dy are held in the core, so every transition from or to them is missing, and the real crystal can absorb light below these onsets.", "The onsets share the error of HSE06's gap. In our tests on 44 magnetic insulators of 3d metals, HSE06 missed the measured gap, mostly an edge of absorption, by 0.7 eV on average, and was usually too wide.", "The remaining notes are on the crystal's structure and ground state.", "Dy is calculated as trivalent, with its 4f electrons held in the core, so their moment and levels are left out. Its PAW file is pslibrary's, regenerated with an added f projector that was set by agreement with VASP.", "In our tests on oxides, the gap in r²SCAN with a U missed measured ones by 0.5 eV on average, and was about as often too wide as too narrow.", "r²SCAN+U can choose the wrong magnetic order, or give one to a crystal that really has none."], "caution": "Some of these results are doubtful; see the notes after them.", "values": {"refractive_index_at_long_wavelengths": 2.02, "electronic_permittivity": 4.09, "refractive_index_at_589_nm": 2.06, "refractive_index_at_589_nm_by_polarisation": {"along a": 2.08, "along b": 2.04, "along c": 2.07}, "birefringence_at_long_wavelengths": 0.036, "birefringence_at_589_nm": 0.041, "abbe_number": 35, "onset_of_direct_absorption_at_1_per_μm_eV": 3.98, "onset_above_band_gap_eV": 0.13, "onset_of_direct_absorption_at_10_per_μm_eV": 5.25, "direct_absorption_at_589_nm_per_μm": 0, "efficiency_of_an_ideal_solar_cell_0.5_μm_thick_by_direct_absorption_percent": 0.0}, "structure": {"cell": {"a": 12.277, "b": 5.713, "c": 7.062}, "sites": [["Ba", "4c", 0.099, 0.25, 0.0786], ["Dy", "4c", 0.2082, 0.25, 0.6208], ["Dy", "4c", 0.4256, 0.25, 0.9013], ["Co", "4c", 0.3469, 0.25, 0.307], ["O", "4c", 0.3981, 0.25, 0.5756], ["O", "8d", 0.0654, 0.5037, 0.6672], ["O", "8d", 0.2248, 0.0016, 0.3608]], "relaxed_in": "r²SCAN+U (U = 2.3 eV on Co)", "starting_structure": "a calculated one from the Materials Project"}, "ground_state": {"method": "r²SCAN+U", "program": "our DFT code", "energy_above_hull_meV_per_atom": 0, "magnetic_order_without_4f_moments": "antiferromagnetic"}, "notes_on_the_results": {"notes": ["Every transition is moved up by 0.94 eV, which makes the least direct gap 3.86 eV, as in HSE06. That is also its band gap, to within 0.02 eV.", "The transition across r²SCAN+U's least direct gap is forbidden or nearly so: its Kane energy 2|p|²/m is under 0.01 eV. The first transition at that point whose mean Kane energy is 1 eV or more lies 2.15 eV higher.", "Some polarisation reaches 1 per μm at 3.93 eV, and at 4.14 eV all of them do, a spread of 0.20 eV. By axis, it is first reached at 3.93 eV along a, 4.07 eV along b and 4.13 eV along c.", "Up to 11 eV, the mean ε₂, smoothed by 0.1 eV, has peaks of 0.40 at 4.3 eV and 5.6 at 9.0 eV.", "The order of its spins splits polarisations that the given structure makes alike, so the spread of the onsets is unsure, and the birefringence may owe something to that order."]}, "run_times": {"this_property": ["Our DFT code, HSE06 single point with band energies (72 atoms, 4 k-points, bands at 5 k-points, spin-polarised): 61 min on 32 vCPUs (AMD EPYC).", "Our DFT code, r²SCAN+U single point with independent-particle optics (72 atoms, 48 k-points, 688 bands, k·p interpolation between the k-points, spin-polarised): 10 min on 16 vCPUs (AMD EPYC).", "Our DFT code, r²SCAN+U single point with independent-particle optics (72 atoms, 48 k-points, 1 k-point for the optics, 271 empty bands, spin-polarised): 10 min on 16 vCPUs (AMD EPYC).", "Together these used 38 vCPU-hours."]}}